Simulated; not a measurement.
{"formula": "Nb2SiTe4", "space_group": "P-1", "property": "Bader charges", "method": {"name": "r²SCAN+rVV10, with Bader's analysis of the density", "program": "our DFT code", "known_error": "In our tests on over 100 crystals, our DFT code's and VASP's mean charges of an element differed by 0.01 e in the median, and by about 0.3 e at most, in perchlorates, where our DFT code's match a calculation with all the electrons."}, "notes": ["A Bader charge is not an oxidation state: in a salt it's usually smaller, and in an alloy it also counts how the atoms share the space.", "Our own script averages the atoms' charges, and gives any maximum of the density on a bond between two like atoms of a non-metal or metalloid to those atoms.", "The values leave out spin–orbit coupling."], "caution": "The crystal's structure or ground state is in some doubt; see the notes after the results.", "structure": {"cell": {"a": 6.359, "b": 7.52, "c": 7.925, "alpha": 74.66, "beta": 89.99, "gamma": 82.35}, "sites": [["Nb", "2i", 0.1032, 1.0003, 0.3378], ["Nb", "2i", 0.3966, -0.0004, 0.838], ["Si", "1a", 0, 0, 0], ["Si", "1f", 0.5, 0, 0.5], ["Te", "2i", 0.1829, 0.2614, 0.543], ["Te", "2i", 0.2345, 0.2619, 0.0421], ["Te", "2i", 0.2653, 0.7382, 0.6733], ["Te", "2i", 0.3176, 0.7382, 0.1748]], "relaxed_in": "r²SCAN+rVV10", "starting_structure": "a calculated one from the Materials Project"}, "values": {"mean_charges_e": {"Nb": 1.09, "Si": -0.06, "Te": -0.53}, "mean_basin_volumes_Å3": {"Nb": 14.8, "Si": 16.1, "Te": 33.8}}, "ground_state": {"method": "r²SCAN+rVV10", "program": "our DFT code", "energy_above_hull_meV_per_atom": 0, "magnetic_order": "none"}, "notes_on_the_results": {"notes": ["The remaining notes are on the crystal's structure and ground state.", "In r²SCAN+rVV10, a gap as narrow as this crystal's is often half the real one, or less."]}, "run_times": {"this_property": ["Our DFT code, r²SCAN+rVV10 single point with Bader charges (14 atoms, 120 k-points): 21 s on 16 vCPUs (AMD EPYC)."]}}